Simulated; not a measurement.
{"material": "W(110) on Mo₂B(101) (CuAl₂ structure)", "family": "metal films on borides", "design": {"metal": "W(110)", "substrate": "Mo2B(101)"}, "interface": "W(110) on Mo₂B(101) (CuAl₂ structure)", "metal_structure": "bcc", "model": "A clean film on a clean face, at 0 K. It is strained to a common cell with at least six of its atoms to a layer, and never to a smaller one or a multiple of that, even where the two lattices match, so it usually meets the face at many different sites. The work of adhesion is the work to part them, or twice the metal's surface energy if that is less. The contact angle follows from it by the Young–Dupré equation.", "method": "r²SCAN+rVV10 with PAW at 450 eV, in the DFT code. The learned potential PET-MAD searched for the face's reconstruction and the film's placing, and DFT relaxed the lowest that it found, with the ceramic's lower half held and the film's outer layers rigid. There is no dipole correction. Each material's crystal and surface energy, and an insulator's band edges, were calculated once beforehand, and aren't among this design's timed runs.", "check_against_measurements": {"summary": "The work of adhesion was compared with published wetting, mostly read at second hand (Samsonov 1973, Passerone 2006 and 2007, and others). Nearly all is of liquid drops, whose works were divided by 0.78, the median ratio of the liquids' measured tensions to the calculated surface energies. On 18 pairs, changes were 1.21 J/m² off, against 1.36 for predicting none. All 18 were calculated to wet fully, though 13 were measured at over 90°, perhaps on oxidised faces. Each value is then twice the metal's surface energy, whatever the substrate. With one disputed pair, Cu on TiB₂, the method is no better than predicting no change. The height is unchecked. Those pairs are all on TiB₂, ZrB₂ and HfB₂, so the other borides are unchecked, as are films of Sb, Bi and compounds.", "properties": {"work of adhesion": {"bar": "missed, with an error in a change of 1.21 J/m² where at most 0.45 was allowed, and 55% of signs right where 80% were needed", "least_change_taken_as_resolved": "1.3 J/m²"}}}, "work_of_adhesion_J_per_m2": 5.43, "work_to_part_J_per_m2": 5.43, "work_to_part_before_sides_relax_J_per_m2": 6.03, "work_to_part_by_PET_MAD_J_per_m2": 4.69, "given_back_as_sides_relax_J_per_m2": {"film": 0.28, "ceramic": 0.33}, "contact_angle_degrees": 67, "metal_surface_energy_J_per_m2": 3.91, "ceramic_surface_energy_mean_of_both_faces_J_per_m2": 3.54, "first_layer_above_highest_ceramic_atom_angstrom": 1.97, "first_layer_to_nearest_ceramic_atom": {"W–Mo": {"least_angstrom": 2.46, "mean_angstrom": 2.71, "film_atoms": 6, "film_atoms_near_the_least": 3, "near_means_within_angstrom": 0.35}, "W–B": {"least_angstrom": 2.32, "mean_angstrom": 2.59, "film_atoms": 6, "film_atoms_near_the_least": 4, "near_means_within_angstrom": 0.35}}, "in_the_top_angstrom_of_a_cell_of_the_bare_face": "2 Mo and 1 B", "area_angstrom2": 40.3, "film_principal_strains": [0.01, -0.0594], "angle_as_laid_between_film_shortest_in_plane_bond_and_face_shortest_repeat_degrees": 16.4, "k_mesh": [5, 4, 1], "crystals": ["Mo₂B is indexed in I4/mcm, with a = 5.530 Å, c = 4.740 Å, as DFT relaxed it. It started from the Crystallography Open Database's entry 1511240, which PET-MAD relaxed first."], "structure_relaxed_by_PET_MAD": {"cell_angstrom": [[3.344, 4.404, 0.0], [-5.801, 4.404, 0.0], [0.0, 0.0, 29.227]], "elements": ["Mo", "Mo", "B", "B", "Mo", "Mo", "Mo", "Mo", "B", "B", "Mo", "Mo", "Mo", "Mo", "B", "B", "Mo", "Mo", "Mo", "Mo", "B", "B", "Mo", "Mo", "Mo", "Mo", "B", "B", "Mo", "Mo", "Mo", "Mo", "B", "B", "Mo", "Mo", "W", "W", "W", "W", "W", "W", "W", "W", "W", "W", "W", "W", "W", "W", "W", "W", "W", "W", "W", "W", "W", "W", "W", "W"], "positions_angstrom": [[0.323, 4.518, 5.5], [-4.249, 4.518, 5.5], [1.335, 2.44, 5.777], [0.107, 6.844, 5.777], [-2.078, 6.218, 5.97], [-0.85, 1.814, 5.97], [2.578, 3.872, 7.101], [-1.995, 3.872, 7.101], [0.343, 3.2, 7.365], [-0.885, 7.604, 7.365], [-4.375, 5.589, 7.744], [0.197, 5.589, 7.744], [-2.097, 6.254, 8.937], [-0.869, 1.85, 8.937], [-0.955, 4.197, 9.232], [-5.528, 4.197, 9.232], [1.331, 3.638, 9.521], [-3.241, 3.638, 9.521], [-4.512, 5.69, 10.735], [0.065, 5.687, 10.749], [-2.256, 5.188, 11.154], [-1.026, 0.774, 11.136], [-2.247, 7.533, 11.318], [-1.037, 3.117, 11.33], [1.24, 3.646, 12.562], [-3.346, 3.649, 12.567], [-3.289, 6.003, 12.657], [-2.083, 1.595, 12.725], [0.139, 1.11, 13.197], [-1.067, 5.481, 13.202], [-2.395, 7.542, 14.337], [-1.223, 3.103, 14.458], [0.965, 2.51, 14.922], [-3.462, 2.701, 14.848], [-3.426, 5.087, 14.764], [1.132, 4.82, 14.804], [-2.78, 4.001, 16.965], [-1.143, 6.194, 16.705], [-3.569, 7.037, 16.867], [-6.029, 7.783, 16.956], [-5.322, 4.85, 16.81], [-4.414, 10.066, 17.081], [-2.356, 2.652, 19.259], [-0.691, 4.853, 19.226], [-3.174, 5.571, 19.19], [-5.644, 6.303, 19.221], [-1.517, 7.765, 19.139], [-3.988, 8.507, 19.224], [-2.764, 4.107, 21.491], [-1.092, 6.31, 21.491], [-3.583, 7.044, 21.491], [-6.074, 7.778, 21.491], [-5.255, 4.842, 21.491], [-4.402, 9.98, 21.491], [-2.355, 2.639, 23.727], [-0.682, 4.841, 23.727], [-3.174, 5.576, 23.727], [-5.664, 6.31, 23.727], [-1.501, 7.778, 23.727], [-3.992, 8.512, 23.727]]}, "structure_relaxed_by_DFT": {"cell_angstrom": [[3.344, 4.404, 0.0], [-5.801, 4.404, 0.0], [0.0, 0.0, 29.227]], "elements": ["Mo", "Mo", "B", "B", "Mo", "Mo", "Mo", "Mo", "B", "B", "Mo", "Mo", "Mo", "Mo", "B", "B", "Mo", "Mo", "Mo", "Mo", "B", "B", "Mo", "Mo", "Mo", "Mo", "B", "B", "Mo", "Mo", "Mo", "Mo", "B", "B", "Mo", "Mo", "W", "W", "W", "W", "W", "W", "W", "W", "W", "W", "W", "W", "W", "W", "W", "W", "W", "W", "W", "W", "W", "W", "W", "W"], "positions_angstrom": [[0.323, 4.518, 5.5], [-4.249, 4.518, 5.5], [1.335, 2.44, 5.777], [0.107, 6.844, 5.777], [-2.078, 6.218, 5.97], [-0.85, 1.814, 5.97], [2.578, 3.872, 7.101], [-1.995, 3.872, 7.101], [0.343, 3.2, 7.365], [-0.885, 7.604, 7.365], [-4.375, 5.589, 7.744], [0.197, 5.589, 7.744], [-2.097, 6.254, 8.937], [-0.869, 1.85, 8.937], [-0.955, 4.197, 9.232], [-5.528, 4.197, 9.232], [1.331, 3.638, 9.521], [-3.241, 3.638, 9.521], [-4.5, 5.677, 10.743], [0.08, 5.672, 10.751], [-2.231, 5.17, 11.13], [-1.01, 0.755, 11.121], [-2.248, 7.514, 11.301], [-1.033, 3.094, 11.313], [1.233, 3.622, 12.543], [-3.331, 3.651, 12.562], [-3.28, 5.998, 12.645], [-2.08, 1.585, 12.713], [0.145, 1.093, 13.178], [-1.049, 5.486, 13.182], [-2.415, 7.519, 14.333], [-1.245, 3.081, 14.422], [0.957, 2.502, 14.903], [-3.451, 2.708, 14.833], [-3.426, 5.071, 14.728], [1.12, 4.802, 14.763], [-2.794, 4.033, 16.93], [-1.172, 6.24, 16.694], [-3.594, 7.074, 16.847], [-6.055, 7.811, 16.916], [-5.338, 4.908, 16.782], [-4.441, 10.092, 17.042], [-2.375, 2.678, 19.203], [-0.709, 4.879, 19.16], [-3.196, 5.604, 19.129], [-5.668, 6.336, 19.164], [-1.537, 7.799, 19.093], [-4.01, 8.534, 19.169], [-2.782, 4.135, 21.436], [-1.11, 6.338, 21.436], [-3.601, 7.072, 21.436], [-6.092, 7.806, 21.436], [-5.273, 4.87, 21.436], [-4.42, 10.008, 21.436], [-2.373, 2.667, 23.671], [-0.701, 4.869, 23.671], [-3.192, 5.604, 23.671], [-5.683, 6.338, 23.671], [-1.52, 7.806, 23.671], [-4.011, 8.54, 23.671]]}, "notes_on_the_results": {"warnings": ["Relaxed from where they part, the two sides would give 5.49 J/m². The work to part is less, since a side lies lower when it's relaxed as it was first made."]}, "run_times": ["search of a film's placings with PET-MAD (60 atoms): 64 s on 16 vCPUs (AMD EPYC).", "r²SCAN+rVV10 relaxation of a slab, 5 runs (24 to 60 atoms): 66 to 210 s each on 16 vCPUs (AMD EPYC, Intel Xeon)."]}